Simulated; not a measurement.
{"formula": "NaCdAs", "space_group": "Pnma", "property": "point defect", "of": {"defect": "Cd on Na's site"}, "method": {"name": "r²SCAN supercell at one k-point, searched from several starting structures in PBEsol, corrected for its size, and set against HSE06's band edges", "program": "VASP 6.6.1, with our DFT code for the band edges and the permittivity, and pydefect 0.10.1 for the correction", "known_error": "This sort of defect wasn't checked systematically, but donors' levels deeper than 0.1 eV were 0.4 eV from measured ones on average, and anion vacancies' 0.6 eV; formation energies were 0.5 eV off for Schottky and Frenkel pairs, nearly all in halides, and a like calculation of neutral oxygen vacancies was 0.8 eV off; those tests had no host whose gap r²SCAN closes."}, "notes": ["Charges from +1 to −1 were calculated, in a supercell of 48 atoms whose images lie 11.1 Å apart. There, at one mean-value k-point, away from Γ, VASP relaxed eleven defect structures with PBEsol, and then, with r²SCAN, the best at each charge that the defect held. A relaxation stops, often at its first step in the second functional, once it is predicted to gain under 4 meV more in the first or 8 meV in the second, and that gain is counted. One that runs out of steps may have up to 50 meV left. The size correction (after Kumagai and Oba) uses a static permittivity of 22, from our DFT code's perturbation theory with r²SCAN. That functional gives this crystal a direct gap of only 0.09 eV, so the permittivity is a rough one, from a coarse k-mesh that avoids the points of high symmetry.", "Aligned by the mean electrostatic potential, HSE06's valence-band top lies 0.16 eV below r²SCAN's, and its conduction-band bottom 0.01 eV below r²SCAN's, whose gap is 0.08 eV with the supercell's settings. Unless it is said below, a deep level stays put while those edges move, so its depth changes by that edge's shift."], "caution": "Some of these results are doubtful; see the notes after them.", "structure": {"cell": {"a": 7.549, "b": 4.461, "c": 8.071}, "sites": [["Na", "4c", 0.018, 0.25, 0.1741], ["Cd", "4c", 0.1507, 0.25, 0.5749], ["As", "4c", 0.2782, 0.25, 0.8912]], "relaxed_in": "r²SCAN", "starting_structure": "a measured one from the Crystallography Open Database"}, "values": {"host_band_gap_eV": 0.23, "stable_charges": [1, 0], "transition_levels": [{"charges": "+1/0", "above_valence_band_eV": 0.23, "below_conduction_band_eV": 0.0, "kind": "shallow donor"}], "formation_energy_with_fermi_level_at_valence_band_top_eV": {"+1": 0.11, "0": 0.34}, "formation_energy_with_fermi_level_in_mid_gap_eV": 0.23, "growth_for_these_energies": {"favours_the_defect": "most", "chemical_potentials_from_elements_at_0_K_eV": {"Cd": 0.0, "Na": -1.03}, "in_equilibrium_with": ["elemental Cd", "solid NaCd₄As₃ from the Materials Project"]}, "opposite_growth": {"chemical_potentials_from_elements_at_0_K_eV": {"Cd": -0.48, "Na": -0.58}, "in_equilibrium_with": ["solid Na₅As₄ from the Materials Project", "solid Na₃As from the Materials Project"], "adds_to_formation_energy_eV": 0.93}}, "ground_state": {"method": "r²SCAN", "program": "our DFT code", "energy_above_hull_meV_per_atom": 0, "magnetic_order": "none"}, "notes_on_the_results": {"notes": ["The level (+1/0) is shallow: no deeper state of its electron was found by a search that began in PBEsol, and a hydrogen-like model with a calculated band mass of 0.056 free-electron masses binds it by under 0.01 eV.", "At a charge of +1, it has 4 As at 2.73 to 3.42 Å, 3 Cd at 3.20 to 3.50 Å and 2 Na at 3.26 to 3.42 Å, where Na had 5 As at 3.01 to 3.23 Å, 6 Cd at 3.27 to 3.45 Å and 2 Na at 3.60 Å (of which 3 Cd are now 3.54 to 3.81 Å away and 1 As is now 3.67 Å away), and lies 0.5 Å off the site.", "With the Fermi level at the valence-band top, the formation energy is 1.81 eV at a charge of −1. By these runs that charge is never stable, and in a larger cell the defect may not keep it.", "With so narrow a gap in r²SCAN the bands are far from parabolic, so the band mass is rough, and so is a shallow level's depth. Only the nearest neighbours are listed, so longer bonds may be left out.", "The remaining notes are on the crystal's structure and ground state.", "Learned potentials relaxed some other structures of this formula and put them higher, and DFT didn't calculate them, so one may still be lower.", "In r²SCAN, a gap as narrow as this crystal's is often half the real one, or less."]}, "run_times": {"this_property": ["Our DFT code, r²SCAN single point (12 atoms, 45 k-points): 13 s on 4 vCPUs (AMD EPYC).", "Our DFT code, HSE06 single point (12 atoms, 54 k-points): 41 s on 16 vCPUs (AMD EPYC).", "Our DFT code, HSE06 single point with band energies, 2 runs (12 atoms, 54 k-points, bands at 4 k-points): 80 to 98 s each on 16 vCPUs (AMD EPYC).", "Our DFT code, r²SCAN single point with band energies (12 atoms, 72 k-points, bands at 4 k-points): 19 s on 4 vCPUs (Intel Xeon).", "Our DFT code, r²SCAN DFPT permittivity and Born charges with their ground state (12 atoms, 45 k-points): 3.4 min on 16 vCPUs (AMD EPYC).", "Our DFT code, r²SCAN DFPT Γ-point phonons with their ground state (12 atoms, 45 k-points): 11 min on 16 vCPUs (AMD EPYC).", "pydefect, finite-size charge corrections, 10 runs: 2 to 3 s each on 4 vCPUs, summing to 24 s.", "Its runs, timed or not, include those on the perfect crystal, and any on an element, but not those behind its hull of competing phases."]}}